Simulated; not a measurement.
{"formula": "CrRh4", "space_group": "I4/m", "property": "plasma frequency and Fermi velocity", "method": {"name": "r²SCAN", "program": "The DFT code and BoltzTraP2 26.3.1", "known_error": "In our tests on 28 metals, its plasma frequencies missed the measured ones by 13% in the median and were mostly too high, most of all in the magnets Fe and FeSn, at 1.7 and 2.6 times the measured."}, "notes": ["BoltzTraP2 interpolated the bands from 10052 irreducible k-points. The sums over the Fermi surface are at 300 K, without spin–orbit coupling. The plasma frequency is Drude's, unscreened. All electrons are taken to have one mean free path λ, which isn't calculated. Correlations that make electrons heavier are left out.", "These are the figures of the magnetic order that is given, and can change much with that order.", "The remaining notes are on the crystal's structure and ground state.", "r²SCAN puts the magnetic metals Cr, Fe and Co too low in energy beside many of their compounds, so one that has been made can seem unstable, most of all where that element is among its competing phases.", "r²SCAN can give a metal moments that are too large, or that the real one lacks, and can choose the wrong order."], "structure": {"cell": {"a": 5.986, "c": 3.806}, "sites": [["Cr", "2a", 0, 0, 0], ["Rh", "8h", 0.2003, 0.398, 0]], "relaxed_in": "r²SCAN", "starting_structure": "a calculated one from the Alexandria database"}, "values": {"plasma_frequency_eV": 6.46, "rms_fermi_velocity_1e5_m_per_s": 5.0, "resistivity_times_mean_free_path_1e-16_ohm_m2": 6.42, "lowest_plasma_frequency_eV": 6.39, "highest_plasma_frequency_eV": 6.6, "resistivity_times_mean_free_path_along_best_axis_1e-16_ohm_m2": 6.23, "resistivity_times_mean_free_path_along_worst_axis_1e-16_ohm_m2": 6.52, "spin_polarisation_of_current_percent": 68}, "ground_state": {"method": "r²SCAN", "program": "dft", "energy_above_hull_meV_per_atom": 36, "magnetic_order": "ferromagnetic"}, "notes_on_the_results": {"notes": ["The plasma frequency is 6.39 eV in the ab plane and 6.60 along c, with a root mean square of 6.46.", "The resistivity times λ is 6.52 × 10⁻¹⁶ Ω m² in the ab plane and 6.23 along c, with a harmonic mean of 6.42.", "The mean plasma frequency is 5.91 eV for the majority spin and 2.60 eV for the minority spin, which add in squares. In these sums the two spins have 0.57 and 0.30 states per eV and atom, with root-mean-square velocities of 5.64 and 3.44 × 10⁵ m/s. With one relaxation time, the current's spin polarisation is 68%, in favour of the majority spin."]}, "run_times": {"this_property": ["r²SCAN single point with band energies, 27 runs (5 atoms, 1,296 k-points, spin-polarised): from 8 s (bands at 320 k-points) to 24 s (bands at 718 k-points) on 16 vCPUs, summing to 5.9 min.", "BoltzTraP2, band interpolation and Boltzmann transport, 4 runs (5 atoms): from 12 s (13 bands, 168 irreducible k-points) to 76 s (14 bands, 3,162 irreducible k-points) on 4 vCPUs (Intel Xeon), summing to 2.0 min.", "BoltzTraP2, band interpolation and Boltzmann transport (5 atoms, 14 bands, 10,052 irreducible k-points): 5.2 min on 32 vCPUs (AMD EPYC).", "Together these used 4.5 vCPU-hours."]}}